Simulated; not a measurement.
{"series": "Knocking Mo, kicked with any ligands of its own, off bare Mo(110), along the normal, after a modification (4 in the cell, or 4.8 per nm²)", "what_changes": "the modifier, and with it the site", "about": "These values are gathered from the members' own records, and the series may have further members that aren't given here. A pair of members is compared in the methods that have both. The methods disagree on it if two put it in opposite orders, each by more than any stated margin, and it's otherwise too close to tell if one is within that margin. Signs are counted likewise. A percentage is null where the mean size is within the margin. Agreement between methods doesn't show that they're right.", "quantities": [{"quantity": "the least kick that takes it off, in eV", "methods_and_checks": ["Molecular dynamics in r²SCAN in VASP, on few k-points, with each threshold found to within 3%. Where surfaces are compared, each has one site, chosen for its few bonds to the host, and beside a foreign atom if any is. It needn't be the easiest site. A group's atoms all get the same velocity, and the threshold for a recoil of just one of them could be quite different. A sample was searched again in other functionals. Three thresholds in r²SCAN were checked against electron-beam damage. A threshold's largest part is the energy to free an atom, which was checked by 24 elements' cohesive energies, without zero-point or spin–orbit terms. In r²SCAN those are a mean of 0.36 eV (6%) off, and the differences between elements 0.51 eV (25%), of which 94% have the right sign. The three thresholds meet the marks that were set beforehand, but those differences miss theirs, of 20%, so a comparison between elemental solids is rough."], "members": [{"member": "added Cl: Mo from atom 52, with 12 bonds to Cl and Mo", "note": "It probably has to squeeze past another atom.", "r²SCAN": 9.73}, {"member": "added F: Mo from atom 53, with 12 bonds to F and Mo", "note": "It probably has to squeeze past another atom.", "r²SCAN": 8.76}, {"member": "added H: Mo from atom 44, with 12 bonds to H and Mo", "r²SCAN": 7.82}, {"member": "added N: Mo from atom 49, with 12 bonds to Mo and N", "note": "It probably has to squeeze past another atom.", "r²SCAN": 10.2}, {"member": "added S: Mo from atom 50, with 11 bonds to Mo and S", "note": "It probably has to squeeze past another atom.", "r²SCAN": 7.56}]}, {"quantity": "the frozen removal energy, in eV", "methods_and_checks": ["In VASP, on few k-points. The energy to take the kicked atoms far away with every atom frozen, theirs and the slab's, as single points on the r²SCAN structure. The slab and the free atoms are each neutral, and each the lowest that a few starting spins led to. The other methods start from r²SCAN's electronic states, and only rVV10 has long-range dispersion. Nothing relaxes, so it's more than a desorption energy. It can't be measured."], "members": [{"member": "added Cl: Mo from atom 52, with 12 bonds to Cl and Mo", "r²SCAN": 6.92, "r²SCAN+rVV10": 7.35, "PBEsol": 8.68, "RPBE": 6.61}, {"member": "added F: Mo from atom 53, with 12 bonds to F and Mo", "r²SCAN": 7.05, "r²SCAN+rVV10": 7.47, "PBEsol": 8.66, "RPBE": 6.56}, {"member": "added H: Mo from atom 44, with 12 bonds to H and Mo", "r²SCAN": 7.49, "r²SCAN+rVV10": 7.88, "PBEsol": 9.16, "RPBE": 7.21}, {"member": "added N: Mo from atom 49, with 12 bonds to Mo and N", "r²SCAN": 8.57, "r²SCAN+rVV10": 8.97, "PBEsol": 10.2, "RPBE": 8.09}, {"member": "added S: Mo from atom 50, with 11 bonds to Mo and S", "r²SCAN": 7.12, "r²SCAN+rVV10": 7.54, "PBEsol": 8.81, "RPBE": 6.85}], "agreement": {"margin": 0.1, "all methods": {"on_each_member's_sign": {"agree": 5, "disagree": 0}, "on_each_pair's_order": {"agree": 8, "disagree": 0, "too_close_to_tell": 2}}, "r²SCAN+rVV10 against r²SCAN": {"on_each_member's_sign": {"agree": 5, "disagree": 0}, "on_each_pair's_order": {"agree": 9, "disagree": 0, "too_close_to_tell": 1}, "mean_difference": 0.412, "mean_absolute_difference_as_percent_of_the_mean_size": 5.5, "mean_absolute_difference_in_changes_between_members_as_percent_of_their_mean_size": 2.7}, "PBEsol against r²SCAN": {"on_each_member's_sign": {"agree": 5, "disagree": 0}, "on_each_pair's_order": {"agree": 8, "disagree": 0, "too_close_to_tell": 2}, "mean_difference": 1.67, "mean_absolute_difference_as_percent_of_the_mean_size": 22.5, "mean_absolute_difference_in_changes_between_members_as_percent_of_their_mean_size": 9.6}, "RPBE against r²SCAN": {"on_each_member's_sign": {"agree": 5, "disagree": 0}, "on_each_pair's_order": {"agree": 8, "disagree": 0, "too_close_to_tell": 2}, "mean_difference": -0.366, "mean_absolute_difference_as_percent_of_the_mean_size": 4.9, "mean_absolute_difference_in_changes_between_members_as_percent_of_their_mean_size": 17.1}}}]}